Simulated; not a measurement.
{"formula": "CoNi2Zn", "space_group": "Pmmm", "property": "Bader charges", "method": {"name": "r²SCAN, with Bader's analysis of the density", "program": "our DFT code", "known_error": "In our tests on over 100 crystals, our DFT code's and VASP's mean charges of an element differed by 0.01 e in the median, and by about 0.3 e at most, in perchlorates, where our DFT code's match a calculation with all the electrons."}, "notes": ["A Bader charge is not an oxidation state: in a salt it's usually smaller, and in an alloy it also counts how the atoms share the space.", "Our own script averages the atoms' charges, and gives any maximum of the density on a bond between two like atoms of a non-metal or metalloid to those atoms.", "Electrons between the atoms, as in an electride, count as an atom's unless the density has a maximum there.", "The remaining notes are on the crystal's structure and ground state.", "r²SCAN puts the magnetic metals Cr, Fe and Co too low in energy beside many of their compounds, so one that has been made can seem unstable, most of all where that element is among its competing phases.", "r²SCAN can give a metal moments that are too large, or that the real one lacks, and can choose the wrong order."], "caution": "The crystal's structure or ground state is in some doubt; see the notes after the results.", "values": {"mean_charges_e": {"Co": 0.16, "Ni": -0.19, "Zn": 0.23}, "mean_basin_volumes_Å3": {"Co": 10.8, "Ni": 11.5, "Zn": 11.0}}, "structure": {"cell": {"a": 2.54, "b": 3.458, "c": 5.094}, "sites": [["Co", "1a", 0, 0, 0], ["Ni", "2t", 0.5, 0.5, 0.2407], ["Zn", "1c", 0, 0, 0.5]], "relaxed_in": "r²SCAN", "starting_structure": "a calculated one from the Alexandria database"}, "ground_state": {"method": "r²SCAN", "program": "our DFT code", "energy_above_hull_meV_per_atom": 72, "magnetic_order": "ferromagnetic", "kind_of_order_is_decided_in_this_method": false}, "notes_on_the_results": {"notes": ["The remaining notes are on the crystal's structure and ground state.", "The magnetic order is undecided, since the lowest states are too close to rank with confidence."]}, "run_times": {"this_property": ["Our DFT code, r²SCAN single point with Bader charges (4 atoms, 4,760 k-points, spin-polarised): 64 s on 16 vCPUs (Intel Xeon)."]}}